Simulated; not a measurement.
{"material": "amorphous Si₆₈Nb₂₇La₅ oxide", "nominal_atomic_percent": {"La": 1.61, "Nb": 8.68, "O": 67.85, "Si": 21.86}, "how_its_cells_were_made": "The learned potential PET-MAD-S 1.6 cooled 6 melts of about 98 atoms (starting temperature 4100 to 4500 K) at 90 to 99 K/ps, with its pressure corrected to DFT's, to 45% of their starting temperature, and then to 300 K in a few ps. VASP, in r²SCAN+rVV10 without spin, then relaxed each glass's atoms and volume at 0 K. Springs kept the hot anions from pairing. So fast a quench leaves more disorder than a real glass has, and the composition may really crystallise or unmix.", "cells": 6, "density": {"method": "The volume that VASP's r²SCAN+rVV10 gave after the learned potential's quench.", "known_error": "It was 4% from the measured density (root mean square) in 45 oxide glasses and dense films.", "caution": "Some of these results are doubtful; see the notes after them.", "g_per_cm3": 2.89, "notes_on_the_results": {"caution": ["In cell 3, 10% of the volume lies over 2.2 Å from any atom, where another cell of this glass has 2%. Such holes can put the density, the conductivity and the dielectric constants far under a dense film's."]}}, "thermal_conductivity": {"method": "Calculated by the harmonic theory of Allen and Feldman, in r²SCAN+rVV10 without spin, by our plane-wave PAW DFT code. That relaxed each cell's atoms again at its volume, to 0.003 eV/Å, and found its force constants by perturbation theory, at 500 eV and Γ. They were interpolated to 4×4×4 wavevectors, with the long-ranged forces of the Born charges. A mode's diffusivity sums its couplings to the others by the heat flux, and we gave that sum's delta function a Gaussian's standard deviation of 1.3 to 1.4 meV, which is four spacings of the lower half of the modes. The modes have Bose–Einstein statistics, and the structure is frozen at every temperature. Anharmonicity, the long free paths of sound waves, any electrons' heat and a film's interfaces are left out.", "known_error": "It usually reads low, and it failed its check on films. For about 55 bulk oxide glasses at room temperature, it gave a median 0.8 of the measured value, and 0.65 to 1.1 for eight in ten. About a quarter of those were measured as diffusivities, which we multiplied by our own heat capacities. For 19 oxide and nitride films the median was 0.8 too, but that range was 0.5 to 1.6, and it predicted the changes between one laboratory's films no better than assuming none. In–Zn and In–Ga–Zn oxides read 0.45 to 0.75, and no oxide of Hf or Zr could be checked. Other temperatures are nearly unchecked, and the cold values can be much lower still, as Si₃N₄'s was at 100 K.", "numerical_tests": "In tests on three to fourteen oxide cells each, other k-points, a higher cutoff or HSE06 moved the value at 300 K by under 2%. Twice the atoms moved Al₂O₃'s by 2%, and SiO₂'s by −1 ± 8%. VASP's force constants, with our own sum, agreed within 3% in two cells.", "cautions": ["Some of these results are doubtful; see the notes after them."], "at_300_k_w_per_m_k": 0.666, "its_standard_error_over_the_cells": 0.02, "by_cell_at_300_k_w_per_m_k": {"1": 0.683, "2": 0.712, "3": 0.629, "4": 0.734, "5": 0.632, "6": 0.61}, "thermal_diffusivity_at_300_k_mm2_per_s": 0.393, "by_temperature_w_per_m_k": {"100 K": 0.364, "150 K": 0.482, "200 K": 0.562, "250 K": 0.621, "300 K": 0.666, "400 K": 0.73, "500 K": 0.771, "600 K": 0.798}, "notes_on_the_results": {"cautions": ["In cells 2, 3, 4 and 5, some interpolated modes away from Γ are imaginary, and are left out."]}}, "minimum_thermal_conductivity": {"method": "Cahill and Pohl's formula, for comparison, with the speeds of sound from Voigt's averages of VASP's r²SCAN+rVV10 elastic constants. For those a learned potential proposed how the ions follow a strain.", "known_error": "For about 75 oxides and nitrides, the value at 300 K was a median 1.0 times the measured one, and 0.7 to 1.6 for eight in ten. Such cells' Young's moduli average about a fifth under the measured ones, so the speeds are probably a tenth low.", "longitudinal_and_transverse_speeds_km_per_s": [4.46, 2.65], "at_300_k_w_per_m_k": 0.8, "at_high_temperature_w_per_m_k": 0.87}, "thermodynamics": {"method": "Our harmonic sums over the same r²SCAN+rVV10 modes of our DFT code, at constant volume.", "known_error": "They weren't checked against measurements. They leave out anharmonicity, expansion, the glass transition and the configurational entropy.", "heat_capacity_j_per_g_k": {"100 K": 0.234, "150 K": 0.351, "200 K": 0.446, "250 K": 0.524, "300 K": 0.588, "400 K": 0.682, "500 K": 0.745, "600 K": 0.788}, "vibrational_entropy_at_300_k_j_per_k_and_mole_of_atoms": 16.6, "zero_point_energy_mev_per_atom": 92.8}, "vibrations": {"method": "Our sums over the same harmonic r²SCAN+rVV10 modes and Allen–Feldman diffusivities of our DFT code, with the cells pooled. A participation ratio is 1 where all atoms share a mode's energy equally.", "known_error": "They weren't checked against measurements. In four cells of various glasses, VASP's wavenumbers agreed within about 5 cm⁻¹ (root mean square). So small a cell describes the lowest band poorly, and overstates a localised mode's participation ratio.", "columns": ["per cent of the modes", "their mean diffusivity in mm²/s", "per cent of the conductivity at 300 K", "their mean participation ratio at Γ", "per cent of the infrared intensity at Γ, by the Born charges of every cell"], "by_wavenumber_per_cm": {"0 to 100": [8.6, 0.724, 24.4, 0.36, 0.2], "100 to 200": [13.4, 0.539, 27.3, 0.44, 1.2], "200 to 300": [13.6, 0.397, 19.1, 0.43, 2.9], "300 to 400": [13.5, 0.296, 12.7, 0.42, 6.7], "400 to 500": [10.6, 0.244, 7.1, 0.37, 8.7], "500 to 600": [5.8, 0.168, 2.3, 0.27, 5.2], "600 to 700": [5.5, 0.17, 1.7, 0.22, 6.9], "700 to 800": [5.8, 0.23, 2.0, 0.23, 9.2], "800 to 900": [5.6, 0.147, 1.0, 0.16, 12.9], "900 to 1000": [5.2, 0.19, 0.9, 0.14, 18.8], "1000 to 1100": [6.8, 0.23, 1.0, 0.19, 18.4], "1100 to 1200": [4.8, 0.235, 0.6, 0.14, 7.2], "1200 to 1300": [1.0, 0.109, 0.0, 0.04, 1.5]}}, "dielectric_response": {"method": "Perturbation theory in r²SCAN+rVV10 by our DFT code, on a shifted 2×2×2 mesh, with the ions' part from the harmonic modes at Γ. One soft mode can dominate that part in a cell, so these are medians over every cell.", "known_error": "These weren't themselves checked against measurements. In 356 oxide cells both constants were a median 2% above those of a method in VASP, whose static constant erred by about 25% against measured oxides. That one was 1.6 to 1.8 times too high for five of nine films with much La or Zr, and only 0.4 to 0.6 of the four highest measured constants, those of Nb₂O₅, SrTa₂O₆, LaLuO₃ and a bismuth borate.", "electronic_dielectric_constant": 2.63, "static_dielectric_constant": 6.29, "mean_born_charges_e": {"La": 3.98, "Nb": 4.85, "O": -1.83, "Si": 3.46}}, "run_times": ["r²SCAN+rVV10 relaxation, perturbation theory with a field and Allen–Feldman sums in our DFT code, 6 runs (96 to 100 atoms): 454 to 1,292 s each on 16 vCPUs (AMD EPYC)."]}